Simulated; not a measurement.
{"formula": "Cs3SbF8", "space_group": "P6_3mc", "property": "band gap", "method": {"name": "HSE06, without phonons or spin–orbit coupling, but for the values that name the coupling", "program": "dft"}, "notes": ["The change that spin–orbit coupling makes to the gap is from HSE06 made self-consistent with it."], "values": {"band_gap_eV": 5.07, "gap_type": "direct", "valence_top_at": "Γ", "conduction_bottom_at": "Γ", "least_direct_gap_eV": 5.07, "band_gap_with_spin_orbit_eV": 5.06, "least_direct_gap_with_spin_orbit_eV": 5.06}, "structure": {"cell": {"a": 8.938, "c": 6.982}, "sites": [["Cs", "6c", 0.1589, 0.8411, 0], ["Sb", "2b", "1/3", "2/3", 0.4963], ["F", "2a", 0, 0, 0.2542], ["F", "2b", "1/3", "2/3", 0.7818], ["F", "6c", 0.2117, 0.7883, 0.5733], ["F", "6c", 0.4306, 0.5694, 0.3173]], "relaxed_in": "r²SCAN", "starting_structure": "a guess, made by putting other elements into another crystal's structure, and relaxing or resizing it with learned potentials"}, "ground_state": {"method": "r²SCAN", "program": "dft", "energy_above_hull_meV_per_atom": 0, "band_gap_eV": 3.73, "band_gap_with_spin_orbit_eV": 3.72, "magnetic_order": "none"}, "notes_on_the_results": {"on_the_method": {"known_error": "In our tests on ten ionic halides to which it gave 4 to 6 eV, HSE06 was 1.1 to 2.6 eV narrower than the measured band gap."}}, "run_times": {"this_property": ["HSE06 single point with band energies (24 atoms, 3×3×3 k-mesh, bands at 4 k-points): 35 s on 16 vCPUs (AMD EPYC).", "HSE06 single point (24 atoms, 12 k-points): 12 s on 16 vCPUs (AMD EPYC).", "HSE06+SOC single point (24 atoms, 12 k-points): 69 s on 16 vCPUs (AMD EPYC).", "Together these used 31 vCPU-minutes."]}}